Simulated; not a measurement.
{"formula": "CdZnTe2", "space_group": "I-42d", "property": "point defect", "of": {"defect": "F on Te's site"}, "method": {"name": "HSE06 supercell at one k-point, with the atoms held where r²SCAN+rVV10 left them after a search in PBEsol, and corrected for its size", "program": "VASP 6.6.1, with our DFT code for the band gap and the permittivities, and pydefect 0.10.1 for the correction", "known_error": "Twenty donors' levels were 0.13 eV from measured ones on average, but the eight deeper than 0.1 eV were 0.3 off and the worst 1.2."}, "notes": ["Charges from +1 to −3 were calculated, in a supercell of 48 atoms whose images lie 11.8 Å apart. There, at one mean-value k-point, away from Γ, VASP relaxed 17 defect structures with PBEsol, and then, with r²SCAN+rVV10, the best at each charge that the defect held. A relaxation stops, often at its first step in the second functional, once it is predicted to gain under 4 meV more in the first or 8 meV in the second, and that gain is counted. One that runs out of steps may have up to 50 meV left. The size correction (after Kumagai and Oba) uses a static permittivity of 10.4 to 10.6 by axis.", "Only the nearest neighbours are listed, so longer bonds may be left out.", "The remaining notes are on the crystal's structure and ground state.", "Only estimates put some other structures of this formula higher, so one may still be lower. They rest partly on a stored DFT result in VASP's r²SCAN+rVV10, shifted by a fit to the scale of our DFT code's r²SCAN+rVV10, and partly on a structure that a learned potential relaxed, and DFT didn't.", "The gap in r²SCAN+rVV10 is typically 20 to 30% too narrow, by our tests.", "With spin–orbit coupling a gap in r²SCAN+rVV10 is usually too narrow, so it needn't be nearer the real one than the gap without."], "values": {"host_band_gap_eV": 1.88, "stable_charges": [1, -1], "transition_levels": [{"charges": "+1/-1", "above_valence_band_eV": 1.28, "below_conduction_band_eV": 0.6}]}, "structure": {"cell": {"a": 6.321, "c": 12.476}, "sites": [["Cd", "4a", 0, 0, 0], ["Zn", "4b", 0, 0, 0.5], ["Te", "8d", 0.2745, 0.25, 0.125]], "relaxed_in": "r²SCAN+rVV10", "starting_structure": "a calculated one from the Materials Project"}, "ground_state": {"method": "r²SCAN+rVV10", "program": "our DFT code", "energy_above_hull_meV_per_atom": 4, "magnetic_order": "none"}, "notes_on_the_results": {"notes": ["VASP then ran HSE06 on three of the defect's structures and on the perfect cell, with the atoms held. Those are the states that were stable in r²SCAN or might become so, and the hybrid hasn't tested any other charge. The valence-band top is the perfect cell's highest level, moved by r²SCAN's step from its k-point to the true top, and the gap of 1.9 eV is HSE06's by our DFT code. These values leave out spin–orbit coupling, which narrows the ground state's gap by 0.26 eV.", "As the Fermi level rises through the gap, the defect's charge goes from +1 to −1. (+1/−1) lies 1.28 eV above the valence-band top and 0.60 eV below the conduction-band bottom. It takes more than one electron at once (negative U), and there the charge 0 lies 0.38 eV higher.", "Counting from the valence-band top, the study from r²SCAN+rVV10's energies, in the same gap, has (+1/−1) at 1.07 eV.", "At a charge of +1, it has 2 Zn at 2.01 Å, where Te had 2 Zn at 2.64 Å and 2 Cd at 2.82 Å (of which 2 Cd are now 3.96 Å away), and lies 0.9 Å off the site. At a charge of −1, it has 2 Zn at 2.02 Å, where Te had 2 Zn at 2.64 Å and 2 Cd at 2.82 Å (of which 2 Cd are now 3.14 Å away), and lies 1.2 Å off the site, and 2 Cd atoms have moved 0.8 to 0.9 Å towards the defect's site."]}, "run_times": {"this_property": ["Our DFT code, r²SCAN single point, 2 runs (8 atoms): 7 s (36 k-points) and 10 s (147 k-points) on 4 vCPUs (AMD EPYC).", "Our DFT code, r²SCAN single point with band energies, 3 runs (8 atoms): from 8 s (36 k-points, bands at 3 k-points) to 14 s (36 k-points, bands at 39 k-points) on 4 vCPUs, summing to 34 s.", "Our DFT code, HSE06 single point (8 atoms, 75 k-points): 38 s on 16 vCPUs (AMD EPYC).", "Our DFT code, r²SCAN DFPT Γ-point phonons, permittivity and Born charges with their ground state (8 atoms, 5×5×5 k-mesh, 7×7×7 k-mesh for the density and further k-points of its own for the field's response): 1.8 min on 16 vCPUs (AMD EPYC).", "pydefect, finite-size charge corrections, 20 runs: 2 to 3 s each on 4 vCPUs, summing to 43 s.", "Its runs, timed or not, include those on the perfect crystal, and the semilocal search for the defect's structures."]}}